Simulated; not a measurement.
{"formula": "Pb2Ti3O8", "space_group": "C2/m", "property": "Seebeck coefficient against doping and temperature", "of": {"carriers": "electrons"}, "method": {"name": "Boltzmann equation at a constant relaxation time, on HSE06's bands with spin–orbit coupling, as our own script fitted them to its levels and r²SCAN's", "program": "The DFT code and BoltzTraP2 26.3.1"}, "notes": ["BoltzTraP2 interpolated the bands from 242 k-points that symmetry leaves distinct, and misses further points near the edges by about 1 meV.", "Each mass is that of one parabolic band with as many electrons and the same conductivity or Seebeck coefficient.", "The values without an axis are for grains of all orientations side by side. In so low a symmetry the axes are the conductivity's principal ones, which are found anew at each doping and temperature.", "While one sign of carrier conducts, the coefficient depends on how the relaxation time changes with energy, and not on its length. The second set of values has scattering in proportion to the density of states, which in doped crystals missed measurements by more, nearly always falling short, and sometimes had the wrong sign.", "Doping only moves the Fermi level in the static crystal's bands, which is crude at 10²¹ per cm³. Phonon drag and polarons are left out, and whether the crystal can be so doped or so heated isn't calculated.", "The remaining notes are on the crystal's structure and ground state.", "The gap in r²SCAN+rVV10 is typically 20 to 30% too narrow, by our tests."], "caution": "Some of these results are doubtful; see the notes after them.", "structure": {"cell": {"a": 12.214, "b": 5.999, "c": 5.133, "beta": 109.71}, "sites": [["Pb", "4i", 0.2933, 0, 0.8368], ["Ti", "2a", 0, 0, 0], ["Ti", "4h", 0, 0.2591, 0.5], ["O", "4i", 0.0874, 0, 0.3974], ["O", "4i", 0.4022, 0, 0.5365], ["O", "8j", 0.0905, 0.2273, 0.8908]], "relaxed_in": "r²SCAN+rVV10", "starting_structure": "a calculated one, made by putting other elements into a structure from the Materials Project or the Crystallography Open Database and relaxing it with the learned potential PET-OMat"}, "values": {"net_doping_per_cm3": [1e+18, 1e+19, 1e+20, 1e+21], "seebeck_coefficient_microvolt_per_K": {"300 K": [-536, -340, -160, -67], "600 K": [-651, -454, -264, -121], "900 K": [-724, -526, -331, -160]}, "seebeck_coefficient_with_scattering_by_density_of_states_microvolt_per_K": {"300 K": [-473, -278, -103, 11], "600 K": [-567, -369, -178, -27], "900 K": [-631, -433, -238, -69]}, "seebeck_coefficient_by_axis_microvolt_per_K": {"best conducting": {"300 K": [-542, -346, -167, -76], "600 K": [-665, -467, -278, -134], "900 K": [-739, -541, -347, -173]}, "second": {"300 K": [-532, -336, -155, -51], "600 K": [-635, -438, -247, -95], "900 K": [-698, -500, -305, -130]}, "third": {"300 K": [-527, -331, -150, -75], "600 K": [-645, -447, -259, -129], "900 K": [-725, -527, -334, -167]}}, "conductivity_over_relaxation_time_1e18_per_ohm_m_s": {"300 K": [0.021, 0.21, 2.0, 13], "600 K": [0.016, 0.16, 1.6, 12], "900 K": [0.012, 0.12, 1.2, 9.9]}, "conductivity_over_relaxation_time_by_axis_1e18_per_ohm_m_s": {"best conducting": {"300 K": [0.029, 0.29, 2.8, 22], "600 K": [0.025, 0.25, 2.4, 20], "900 K": [0.02, 0.2, 2.0, 17]}, "second": {"300 K": [0.025, 0.25, 2.3, 14], "600 K": [0.018, 0.18, 1.7, 11], "900 K": [0.013, 0.13, 1.2, 8.8]}, "third": {"300 K": [0.0086, 0.086, 0.78, 4.5], "600 K": [0.0063, 0.062, 0.59, 4.3], "900 K": [0.0047, 0.047, 0.46, 3.8]}}, "fermi_level_above_the_conduction_band_bottom_eV": {"300 K": [-0.1, -0.04, 0.04, 0.19], "600 K": [-0.26, -0.14, -0.01, 0.15], "900 K": [-0.46, -0.28, -0.1, 0.11]}, "conductivity_mass_in_electron_masses": {"300 K": [1.4, 1.4, 1.4, 2.1], "600 K": [1.7, 1.7, 1.8, 2.4], "900 K": [2.3, 2.3, 2.3, 2.8]}, "seebeck_mass_in_electron_masses": {"300 K": [1.4, 1.4, 1.4, 2.3], "600 K": [1.7, 1.7, 1.8, 2.3], "900 K": [2.0, 2.0, 2.0, 2.2]}, "highest_power_factor_over_relaxation_time_1e10_W_per_m_K2_s": {"300 K": 6.0, "600 K": 17, "900 K": 25}, "doping_at_that_power_factor_per_cm3": {"300 K": 1e+21, "600 K": 1e+21, "900 K": 1e+21}, "seebeck_coefficient_at_that_power_factor_microvolt_per_K": {"300 K": -67, "600 K": -123, "900 K": -160}, "with_a_coefficient_of_at_least_100_microvolt_per_K": {"highest_power_factor_over_relaxation_time_1e10_W_per_m_K2_s": {"300 K": 5.1}, "doping_at_that_power_factor_per_cm3": {"300 K": 2e+20}, "seebeck_coefficient_at_that_power_factor_microvolt_per_K": {"300 K": -131}}, "gap_of_these_bands_eV": 2.72}, "ground_state": {"method": "r²SCAN+rVV10", "program": "dft", "energy_above_hull_meV_per_atom": 39, "magnetic_order": "none"}, "notes_on_the_results": {"notes": ["The bands are r²SCAN's, corrected by a fit to HSE06's own levels at 42 k-points. Near the edges the fit misses a point that is left out of it by about 2 meV, on average.", "The bands have a gap of 2.72 eV, against a gap of 1.84 eV in r²SCAN with spin–orbit coupling.", "Within 0.3 eV of their bottom, the conduction bands have minima at Γ (one valley).", "The highest power factor is sought among the dopings of 10¹⁷ to 10²¹ per cm³ that give the coefficient the carriers' own sign, and leave the Fermi level within 0.5 eV of the gap. At 300 and 900 K it is still rising at one of those limits. At 300 K its coefficient is under 100 μV/K in size, so the carriers' own conduction of heat would leave a poor thermoelectric."], "on_the_method": {"known_error": "In our only tests with gaps over 1 eV in r²SCAN, on three oxides and TiCoSb, whose gaps reach 2.2 eV, it fell short of all 14 measured coefficients, typically by a third."}}, "run_times": {"this_property": ["r²SCAN single point, 2 runs (13 atoms): 8 s (60 k-points) and 14 s (240 k-points) on 4 vCPUs (Intel Xeon 6975P-C).", "r²SCAN single point with band energies, 2 runs (13 atoms, 60 k-points): 10 s (bands at 10 k-points) and 32 s (bands at 116 k-points) on 4 vCPUs.", "r²SCAN+SOC single point with band energies, 6 runs (13 atoms, 60 k-points): from 10 s (bands at 12 k-points) to 26 s (bands at 72 k-points) on 16 vCPUs (AMD EPYC), summing to 1.9 min.", "Gaussian-process model of a hybrid's correction to the bands, 3 runs: 1 to 2 s each on 4 vCPUs (AMD EPYC), summing to 4 s.", "HSE06+SOC single point with band energies, 2 runs (13 atoms, 30 k-points, light settings): 2.2 min (bands at 18 k-points) and 3.1 min (bands at 12 k-points) on 16 vCPUs (AMD EPYC).", "BoltzTraP2, band interpolation and Boltzmann transport (13 atoms, 7 bands, 242 irreducible k-points): 8 s on 4 vCPUs (AMD EPYC).", "BoltzTraP2, band interpolation and search for valleys (13 atoms, 7 bands, 242 irreducible k-points): 4 s on 4 vCPUs (AMD EPYC).", "Together these used 2.0 vCPU-hours."]}}